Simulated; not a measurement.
{"formula": "MnTeO3", "space_group": "Pnma", "property": "band gap", "method": {"name": "HSE06, without phonons or spin–orbit coupling, but for the values that name the coupling", "program": "dft", "known_error": "In our tests on eight chalcogenides of divalent manganese, HSE06 missed the measured gap by 0.3 eV on average, and was about 1 eV too narrow in the one oxide."}, "notes": ["HSE06's band edges were sought on its k-mesh, at points where the ground state's bands lie at or near their edges, and where its own levels pointed to a narrower gap. So a place that symmetry doesn't fix is usually taken from those bands, and is only rough.", "Excitations within a partly filled d shell can absorb light far below this gap.", "That is with the moments along c, and is only an estimate, since a magnet's band edges may be other states in the two methods.", "Coordinates of k are in the reciprocal axes of the conventional cell.", "The remaining notes are on the crystal's structure and ground state.", "r²SCAN+U can choose the wrong magnetic order, or give one to a crystal that really has none."], "caution": "The crystal's structure or ground state is in some doubt; see the notes after the results.", "structure": {"cell": {"a": 6.166, "b": 7.805, "c": 5.461}, "sites": [["Mn", "4a", 0, 0, 0], ["Te", "4c", 0.0051, 0.25, 0.4862], ["O", "4c", 0.4387, 0.25, 0.6748], ["O", "8d", 0.1793, 0.5711, 0.634]], "relaxed_in": "r²SCAN+U (U = 1.7 eV on Mn)", "starting_structure": "a calculated one from the Materials Cloud three-dimensional crystals database, as copied in the data set Massive Atomic Diversity"}, "values": {"band_gap_eV": 3.99, "gap_type": "indirect", "valence_top_at": "zone-boundary point k = (0.5, 0.5, 0)", "conduction_bottom_at": "near k = (0.2, 0.5, 0.5)", "least_direct_gap_eV": 4.12, "least_direct_gap_at": "near k = (0.2, 0.5, 0.5)", "band_gap_with_spin_orbit_eV": 3.95, "sizes_of_the_largest_moments_within_atomic_spheres_μB": {"Mn": 4.27}}, "ground_state": {"method": "r²SCAN+U", "program": "dft", "energy_above_hull_meV_per_atom": 38, "band_gap_eV": 3.14, "band_gap_with_spin_orbit_eV": 3.1, "magnetic_order": "antiferromagnetic"}, "notes_on_the_results": {"notes": ["The gap with spin–orbit coupling is HSE06's, less the 0.04 eV that the coupling takes from the gap in r²SCAN+U on this structure.", "The remaining notes are on the crystal's structure and ground state.", "Learned potentials relaxed some other structures of this formula and put them higher, and DFT didn't calculate them, so one may still be lower."]}, "run_times": {"this_property": ["HSE06 single point with band energies (20 atoms, 24 k-points, bands at 7 k-points, spin-polarised): 64 s on 16 vCPUs (AMD EPYC)."]}}